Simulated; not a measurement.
{"formula": "Cs3Ti2Br9", "space_group": "Cmc2_1", "property": "phonon spectrum", "method": {"name": "harmonic phonons by finite displacements in r²SCAN+U+rVV10", "program": "The DFT code for the forces and phonopy 4.13 for the interpolation, with our own scripts for the force constants and sums", "known_error": "In our tests of r²SCAN on magnetic insulators, mostly with a U, the highest optical frequency at Γ, without any longitudinal shift, was typically 1% from the measured one and at worst 35% (17 crystals), and the entropy, which lacks the spins' part, up to 22% too low (4)."}, "notes": ["The force constants are from frozen waves at 6 distinct wavevectors, on a superlattice that is at least 15 Å across.", "The LO–TO splitting is from Born charges and ε∞ found by perturbation theory with PBEsol+U, on the crystal as relaxed in PBEsol+U, with a U of 4 eV on Ti, so the longitudinal modes and the highest frequency are less sure than the rest.", "The optical frequencies at Γ are without the shift of the longitudinal modes.", "The sums over the modes are given whether or not the crystal survives to each temperature, and leave out anharmonicity, thermal expansion and the spins' part.", "An instability between the calculated wavevectors could be missed, as could a weak one to a uniform strain.", "The Debye temperature is that of a Debye spectrum with the same mean frequency, and can lie far from the usual one, which rests on the sound waves.", "Wavevectors q are in the reciprocal axes of the conventional cell. After ≡ comes the shortest equivalent one.", "The remaining notes are on the crystal's structure and ground state.", "In our tests on five chlorides and bromides, the gap in r²SCAN with a U was up to 1.5 eV too narrow.", "r²SCAN+U+rVV10 can choose the wrong magnetic order, or give one to a crystal that really has none.", "A U can give moments to a compound with one d electron that really has none, as it does the metal SrVO₃, and VO₂, whose ions really pair.", "With a U, an order of the d orbitals can distort a crystal far more than it really does."], "caution": "Some of these results are doubtful; see the notes after them.", "values": {"has_imaginary_modes": null, "highest_frequency_cm-1": 299, "optical_frequencies_at_gamma_cm-1": [6, 19, 21, 22, 31, 34, 35, 35, 42, 46, 46, 47, 47, 48, 49, 50, 51, 51, 52, 54, 55, 55, 56, 57, 58, 59, 60, 60, 60, 61, 62, 62, 66, 70, 73, 75, 76, 82, 84, 84, 86, 86, 87, 92, 94, 96, 97, 103, 106, 109, 109, 109, 110, 114, 114, 115, 116, 117, 117, 123, 124, 129, 132, 135, 136, 163, 167, 170, 171, 218, 219, 247, 247, 248, 250, 254, 269, 274, 281, 289, 290], "highest_longitudinal_frequency_at_gamma_cm-1": 297, "frequencies_at_zone_boundary_cm-1": {"q = (0, 0, 1/2)": [4, 4, 11, 11, 22, 22, 23, 23, 31, 31, 43, 43, 44, 44, 47, 47, 48, 48, 51, 51, 52, 52, 53, 53, 57, 57, 59, 59, 61, 61, 62, 62, 62, 62, 64, 64, 71, 71, 75, 75, 84, 84, 85, 85, 86, 86, 94, 94, 96, 96, 104, 104, 109, 109, 110, 110, 114, 114, 115, 115, 117, 117, 123, 123, 131, 131, 136, 136, 167, 167, 171, 171, 218, 218, 249, 249, 249, 249, 272, 272, 281, 281, 290, 290], "q = (1, 0, 0) ≡ (0, 1, 0)": [6, 20, 26, 32, 32, 35, 37, 39, 39, 41, 43, 45, 46, 48, 48, 48, 50, 52, 52, 54, 54, 54, 55, 56, 57, 58, 58, 60, 61, 62, 62, 63, 63, 66, 66, 70, 70, 71, 79, 81, 81, 82, 83, 83, 84, 86, 92, 93, 94, 95, 104, 104, 105, 106, 107, 109, 112, 114, 114, 115, 118, 118, 120, 120, 125, 130, 142, 145, 161, 162, 167, 167, 200, 208, 239, 245, 247, 247, 254, 267, 270, 271, 287, 299], "q = (1, 0, 1/2) ≡ (0, 1, 1/2)": [16, 16, 28, 28, 33, 33, 38, 38, 40, 40, 45, 45, 46, 46, 49, 49, 53, 53, 53, 53, 54, 54, 55, 55, 57, 57, 58, 58, 60, 60, 63, 63, 64, 64, 68, 68, 71, 71, 80, 80, 81, 81, 82, 82, 86, 86, 93, 93, 94, 94, 105, 105, 105, 105, 108, 108, 113, 113, 115, 115, 118, 118, 120, 120, 128, 128, 144, 144, 162, 162, 167, 167, 204, 204, 242, 242, 247, 247, 259, 259, 271, 271, 294, 294], "q = (1/2, 1/2, 1/2)": [24, 24, 30, 30, 35, 35, 39, 39, 42, 42, 45, 45, 47, 47, 48, 48, 50, 50, 54, 54, 55, 55, 57, 57, 59, 59, 60, 60, 61, 61, 63, 63, 65, 65, 69, 69, 75, 75, 80, 80, 82, 82, 83, 83, 87, 87, 90, 90, 97, 97, 103, 103, 107, 107, 109, 109, 114, 114, 116, 116, 117, 117, 118, 118, 134, 134, 143, 143, 161, 161, 166, 166, 232, 232, 244, 244, 250, 250, 263, 263, 276, 276, 282, 282], "q = (1/2, 1/2, 0)": [24, 24, 29, 32, 33, 37, 38, 40, 41, 43, 44, 45, 47, 48, 48, 49, 49, 51, 52, 54, 54, 54, 56, 58, 59, 59, 61, 61, 61, 62, 63, 64, 64, 66, 68, 70, 74, 76, 80, 80, 81, 82, 82, 84, 86, 87, 91, 91, 97, 97, 103, 103, 106, 107, 109, 110, 114, 114, 115, 116, 117, 117, 118, 119, 133, 134, 141, 144, 160, 162, 166, 167, 230, 235, 243, 245, 249, 253, 260, 268, 272, 275, 280, 287]}, "dispersion_cm-1": {"(ζ, 0, 0)": {"ζ = 0": [0, 0, 0, 6, 19, 21, 22, 31, 34, 35, 35, 42, 46, 46, 47, 47, 49, 49, 50, 51, 51, 52, 55, 55, 55, 56, 57, 58, 59, 60, 60, 60, 62, 62, 65, 66, 70, 75, 75, 76, 82, 84, 86, 86, 87, 89, 92, 94, 96, 97, 103, 106, 109, 109, 110, 111, 114, 114, 115, 116, 117, 117, 123, 124, 129, 132, 135, 136, 163, 167, 170, 171, 218, 228, 247, 247, 250, 255, 269, 271, 274, 281, 289, 290], "ζ = 1/2*": [18, 27, 30, 33, 35, 36, 40, 40, 43, 43, 44, 44, 45, 46, 46, 48, 52, 52, 54, 54, 54, 54, 55, 57, 58, 59, 59, 61, 61, 62, 62, 64, 65, 66, 67, 68, 75, 76, 79, 80, 81, 81, 83, 84, 85, 89, 91, 91, 97, 98, 102, 104, 106, 106, 109, 110, 114, 114, 115, 116, 117, 117, 118, 118, 135, 137, 139, 140, 160, 162, 166, 166, 232, 236, 242, 246, 249, 253, 267, 267, 273, 276, 277, 283], "ζ = 1": [6, 20, 26, 32, 32, 35, 37, 39, 39, 41, 43, 45, 46, 48, 48, 48, 50, 52, 52, 54, 54, 54, 55, 56, 57, 58, 58, 60, 61, 62, 62, 63, 63, 66, 66, 70, 70, 71, 79, 81, 81, 82, 83, 83, 84, 86, 92, 93, 94, 95, 104, 104, 105, 106, 107, 109, 112, 114, 114, 115, 118, 118, 120, 120, 125, 130, 142, 145, 161, 162, 167, 167, 200, 208, 239, 245, 247, 247, 254, 267, 270, 271, 287, 299]}, "(0, ζ, 0)": {"ζ = 0": [0, 0, 0, 6, 19, 21, 22, 31, 34, 35, 35, 42, 46, 46, 47, 47, 49, 49, 50, 51, 51, 52, 54, 55, 55, 56, 57, 58, 59, 60, 60, 61, 62, 62, 64, 70, 73, 74, 75, 76, 82, 84, 84, 86, 86, 87, 92, 94, 96, 97, 103, 106, 109, 109, 109, 110, 114, 114, 115, 116, 117, 117, 123, 124, 129, 132, 135, 137, 163, 167, 170, 171, 218, 219, 247, 247, 248, 250, 255, 269, 281, 285, 289, 297], "ζ = 1/2*": [4, 15, 15, 22, 29, 33, 34, 36, 36, 39, 42, 43, 46, 46, 48, 48, 49, 50, 50, 51, 51, 52, 53, 54, 55, 57, 58, 60, 61, 61, 62, 62, 63, 64, 65, 66, 71, 73, 78, 78, 81, 81, 83, 85, 85, 86, 93, 94, 95, 96, 103, 106, 107, 108, 108, 109, 113, 114, 115, 116, 117, 118, 121, 122, 127, 131, 139, 141, 162, 165, 169, 169, 208, 214, 242, 248, 248, 249, 254, 271, 272, 278, 286, 298], "ζ = 1": [6, 20, 26, 32, 32, 35, 37, 39, 39, 41, 43, 45, 46, 48, 48, 48, 50, 52, 52, 54, 54, 54, 55, 56, 57, 58, 58, 60, 61, 62, 62, 63, 63, 66, 66, 70, 70, 71, 79, 81, 81, 82, 83, 83, 84, 86, 92, 93, 94, 95, 104, 104, 105, 106, 107, 109, 112, 114, 114, 115, 118, 118, 120, 120, 125, 130, 142, 145, 161, 162, 167, 167, 200, 208, 239, 245, 247, 247, 254, 267, 270, 271, 287, 299]}, "(0, 0, ζ)": {"ζ = 0": [0, 0, 0, 6, 19, 21, 22, 31, 34, 35, 35, 42, 46, 46, 47, 47, 49, 49, 50, 51, 51, 52, 54, 55, 56, 57, 58, 59, 59, 60, 60, 61, 62, 62, 66, 67, 70, 73, 75, 76, 82, 84, 84, 86, 86, 87, 92, 94, 96, 97, 103, 106, 109, 109, 110, 111, 114, 114, 115, 116, 117, 117, 123, 124, 129, 132, 135, 136, 166, 167, 170, 171, 218, 219, 247, 248, 250, 251, 269, 274, 280, 281, 289, 290], "ζ = 1/4*": [2, 5, 6, 12, 16, 20, 27, 27, 31, 34, 38, 42, 46, 46, 47, 47, 48, 49, 50, 51, 52, 52, 53, 55, 55, 58, 59, 59, 59, 60, 60, 61, 62, 62, 65, 66, 71, 73, 75, 76, 83, 84, 84, 86, 86, 86, 93, 94, 96, 97, 103, 105, 109, 109, 110, 111, 114, 114, 115, 116, 117, 117, 123, 124, 130, 132, 135, 136, 166, 167, 171, 171, 218, 219, 247, 248, 250, 250, 270, 273, 280, 281, 289, 290], "ζ = 1/2": [4, 4, 11, 11, 22, 22, 23, 23, 31, 31, 43, 43, 44, 44, 47, 47, 48, 48, 51, 51, 52, 52, 53, 53, 57, 57, 59, 59, 61, 61, 62, 62, 62, 62, 64, 64, 71, 71, 75, 75, 84, 84, 85, 85, 86, 86, 94, 94, 96, 96, 104, 104, 109, 109, 110, 110, 114, 114, 115, 115, 117, 117, 123, 123, 131, 131, 136, 136, 167, 167, 171, 171, 218, 218, 249, 249, 249, 249, 272, 272, 281, 281, 290, 290]}}, "density_of_states": {"bin_width_cm-1": 20, "percent_of_modes": [2, 8, 23, 15, 12, 16, 4, 1, 5, 0, 1, 2, 5, 4, 2]}, "mean_frequency_cm-1": 105, "mean_frequency_by_element_cm-1": {"Cs": 51, "Ti": 211, "Br": 99}, "debye_temperature_of_the_mean_frequency_K": 201, "widest_gap_cm-1": 29, "branch_groups": [{"branches": 68, "range_cm-1": [0, 145], "kinetic_energy_percent": {"Br": 69, "Cs": 26}}, {"branches": 4, "range_cm-1": [160, 171], "kinetic_energy_percent": {"Br": 92}}, {"branches": 12, "range_cm-1": [200, 299], "kinetic_energy_percent": {"Ti": 73, "Br": 26}}], "zero_point_energy_meV_per_atom": 19.5, "vibrational_free_energy_meV_per_atom": {"50 K": 17, "100 K": 8, "200 K": -24, "298 K": -68, "600 K": -247, "1000 K": -545}, "vibrational_entropy_J_per_K_mol_atoms": {"50 K": 10.9, "100 K": 23.0, "200 K": 38.2, "298 K": 47.8, "600 K": 64.9, "1000 K": 77.6}, "isochoric_heat_capacity_J_per_K_mol_atoms": {"50 K": 14.2, "100 K": 20.2, "200 K": 23.4, "298 K": 24.2, "600 K": 24.8, "1000 K": 24.9}, "isochoric_specific_heat_at_298_K_J_per_g_K": 0.279, "mean_on_site_force_constant_N_per_m": {"Cs": 23, "Ti": 145, "Br": 59}, "rms_displacement_along_one_axis_at_298_K_Å": null, "rms_displacement_along_one_axis_at_0_K_Å": null, "rms_displacement_by_axis_at_298_K_Å": null}, "structure": {"cell": {"a": 7.521, "b": 13.164, "c": 18.818}, "sites": [["Cs", "4a", 0, 0.0057, 0], ["Cs", "4a", 0, 0.3275, 0.3277], ["Cs", "4a", 0, 0.3349, 0.6737], ["Ti", "4a", 0, 0.3378, 0.0942], ["Ti", "4a", 0, 0.3404, 0.9084], ["Br", "4a", 0, 0.1726, 0.1634], ["Br", "4a", 0, 0.1762, 0.8384], ["Br", "4a", 0, 0.4966, 0.0029], ["Br", "8b", 0.2359, 0.2592, 0.0003], ["Br", "8b", 0.2435, 0.4216, 0.8378], ["Br", "8b", 0.2497, 0.4141, 0.1628]], "relaxed_in": "r²SCAN+U+rVV10 (U = 1.4 eV on Ti)", "starting_structure": "a calculated one from the Materials Cloud three-dimensional crystals database, as copied in the data set Massive Atomic Diversity"}, "ground_state": {"method": "r²SCAN+U+rVV10", "program": "dft", "energy_above_hull_meV_per_atom": 0, "magnetic_order": "ferromagnetic", "kind_of_order_is_decided_in_this_method": false}, "notes_on_the_results": {"notes": ["No mode is imaginary at the wavevectors that were calculated. Between them the interpolation dips to 4i cm⁻¹ in a few modes, which is probably its own error.", "The mode of 4 cm⁻¹ at q = (0, 0, 1/2) is within the calculation's noise of zero, and so might be imaginary.", "The zone's boundary is listed only where a wave doubles the cell. The softest mode there has 59% of its kinetic energy on Br and 32% on Cs, and moves the atoms mostly along a.", "The displacements are unsettled and may be far off, and the sums at 50 to 200 K are less sure than the rest, since they rest on the longest waves, which the interpolation makes too soft.", "The forces are those of its calculated ferromagnetic order at 0 K.", "Its d or f orbitals are ordered, and how its modes split depends on which of their states the search found.", "The dispersion's lines are in the reciprocal axes of the conventional cell, and run from Γ up to the wave that doubles the primitive cell. A point with * is interpolated, which is least sure for the lowest branches, and can make a real mode imaginary. At ζ = 0 the longitudinal modes have their shift for that direction. Here the interpolation may well make the lowest modes too soft.", "The remaining notes are on the crystal's structure and ground state.", "The crystal's relaxation began in space group P6_3/mmc with 28 atoms in the primitive cell, and didn't keep that symmetry.", "The magnetic order is undecided, since the lowest states are too close to rank with confidence.", "The gap depends on the order: in r²SCAN+U+rVV10 and on the same k-points, another state, with opposed spins and no net moment, has a gap that is 0.06 eV wider."]}, "run_times": {"this_property": ["r²SCAN+U+rVV10 single point, 213 runs (spin-polarised): from 60 s (28 atoms, 32 k-points) to 8.0 min (56 atoms, 16 k-points) on 16 vCPUs, summing to 12 h.", "PBEsol+U single point, 2 runs (28 atoms, 12 k-points, spin-polarised): 52 to 69 s each on 4 vCPUs (AMD EPYC).", "PBEsol+U search for the lowest filling of the orbitals (28 atoms, 4 k-points, spin-polarised, light settings): 6.0 min on 4 vCPUs (AMD EPYC).", "PBEsol+U relaxation, 2 runs (28 atoms, spin-polarised): 44 s (12 k-points, 6 steps) and 58 s (50 k-points, 2 steps) on 16 vCPUs (AMD EPYC).", "PBEsol+U single point with band energies, 2 runs (28 atoms, 50 k-points, spin-polarised): 46 s (bands at 4 k-points) and 77 s (bands at 28 k-points) on 16 vCPUs (AMD EPYC).", "PBEsol+U DFPT permittivity and Born charges with their ground state (28 atoms, 16 k-points, 96-point k-mesh for the field's response in a reduced basis, spin-polarised): 11 min on 32 vCPUs (AMD EPYC).", "phonopy, phonon spectrum and thermal properties from given force constants (28 atoms): 5 s on 4 vCPUs (AMD EPYC).", "phonopy, phonon density of states from given force constants (28 atoms): 3 s on 4 vCPUs (AMD EPYC).", "phonopy, phonon dispersion from given force constants (28 atoms): 2 s on 4 vCPUs (AMD EPYC).", "Together these used 199 vCPU-hours."]}}